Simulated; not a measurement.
{"film": "amorphous AlN", "guest": "Nb", "charge": "+2", "method": "Plane-wave PAW DFT in our DFT code, at Γ, in fixed periodic cells with one added atom of the guest. Many starts were proposed by a learned potential, and r²SCAN found every structure here, with a cutoff of 330 eV, coarse grids and a held total spin. Energies are single points at those structures, with a free spin and the program's search for lower electronic states, in r²SCAN, r²SCAN+rVV10 and PBEsol at 570 eV, and in HSE06 and DD-PBE0 at 510 eV. (The cutoffs are smooth, and the program's warnings quote their upper ends, 10% higher.) Another method may prefer another site, spin or path than r²SCAN's. DD-PBE0 is PBE0 with 1/ε∞ of exact exchange, here 0.23. A full shell with a wide gap was tested for a magnetic state only in r²SCAN. There is no spin–orbit coupling, and no thermal or zero-point term. A cell's highest filled and lowest empty Kohn–Sham levels are given where they lie at the guest, shifted for its images, which can put them outside the gap.", "cells": "The film is modelled by 6 periodic cells, with no surface, which were chosen from 12 for a low energy and a wide gap. First the learned potential PET-MAD-S 1.6 quenched them from the melt at a median rate of about 100 K/ps, with springs to keep hot anions from pairing. r²SCAN, in an earlier build of our DFT code, then aged each by keeping whichever of over 100 local disturbances lowered it, and r²SCAN+rVV10 relaxed it to zero stress. This record uses 3 of them.", "check_against_measurements": "This film and charge haven't been checked. In the method's main check, which it missed, singly charged ions' barriers in SiO₂ and As₂Se₃ were about a quarter too low. Six looser comparisons were from 56% too low to 31% too high, and four disputed or doubtful measurements were missed by factors of 2 to 9.", "known_errors": "Cells' barriers scatter by a median 21% of their mean. A missed chain leaves a barrier too high, and a missed site too low. Searched twice as hard from another seed, 11 barriers under 2.8 eV moved by a mean of 7% (37% at worst). Higher ones are usually too high: 11 moved by a mean of 12% (39% at worst), mostly downwards. The RPA, at r²SCAN's structures, differed from 113 full shells' barriers by a mean of 4%, and VASP's r²SCAN from 14 barriers by 1%. In cells four times as large, 9 barriers at charge +1 moved by a mean of 1.4%, and 3 other saddles weren't found again. Real films have rarer and deeper traps, and other defects, than a few small cells do.", "film_alone": {"atoms_in_a_cell": {"Al": 54, "N": 54}, "density_g_per_cm3": 3.11, "r²SCAN_permittivity_at_Γ_as_a_median_of_three_cells": {"static": 9.71, "optical": 4.26}, "gap_at_Γ_eV": {"r²SCAN": 2.81, "r²SCAN+rVV10": 2.77, "PBEsol": 2.27, "HSE06": 3.54, "DD-PBE0": 4.12}}, "definitions": "A cell's barrier is the highest top on the lowest chain of hops found that takes the guest from its lowest site to a site at least 10 Å away, and counts from the lowest site. The search, in r²SCAN, pulled the guest from the low sites in many directions, ran elastic bands between some of them, converged the saddles that mattered, and relaxed to both sides of each. The other methods were run only at the first site and r²SCAN's one or two highest tops, so they can miss their own highest. It's that atom's own barrier, with no field and no other defect. The charge is the whole cell's, and the barrier has no correction for its images. The film's strain energy is that of its atoms as they stand, with the guest taken away, over the untouched film. Its lasting change compares the last site with the first, each emptied and relaxed. Two of the film's atoms count as bonded up to 0.33 Å over their covalent radii's sum, unless both are Si, Ge, B or P and they share two or more N, O or C neighbours. A bond is listed as broken or made only if their distance also changes by over 0.5 Å, and a metal's contacts with metals, Si or Ge aren't listed.", "this_charge's_mean_energy_over_the_stablest_at_mid-gap_eV": {"r²SCAN": 0.0, "HSE06": 0.0}, "mean_barrier_eV": {"r²SCAN": 3.61, "r²SCAN+rVV10": 3.6, "PBEsol": 3.42, "HSE06": 3.61, "DD-PBE0": 3.61}, "methods_spread_percent_of_r²SCAN's": 5, "methods_agree_on_the_cells'_order": true, "rates": {"about": "log₁₀ of the rate a second of such a move, from each method's mean barrier, with an assumed prefactor of 10¹³ a second, no field, and the film and the charge unchanged. An error of 0.2 eV is 1.5 powers of ten at 400 °C.", "100 °C": {"r²SCAN": -35.8, "r²SCAN+rVV10": -35.6, "PBEsol": -33.2, "HSE06": -35.8, "DD-PBE0": -35.8, "r²SCAN's_slowest_and_fastest_cells": [-40.1, -33.2]}, "400 °C": {"r²SCAN": -14.0, "r²SCAN+rVV10": -14.0, "PBEsol": -12.6, "HSE06": -14.0, "DD-PBE0": -14.0, "r²SCAN's_slowest_and_fastest_cells": [-16.4, -12.6]}}, "by_cell": {"cell 1": {"search": "4 paths that a learned potential proposed, 240 pulls and 13 bands met 127 sites and 23 converged saddles, in 8,665 force calls, of which the last 4,624 gained little or nothing.", "barrier_eV": {"r²SCAN": 3.48, "r²SCAN+rVV10": 3.48, "PBEsol": 3.33, "HSE06": 3.42, "DD-PBE0": 3.43}, "r²SCAN": {"lowest_site": {"film's_bonds_changed": {"broken": {"Al–N": 4}, "made": {"Al–N": 4}}, "neighbours_Å": "N 1.87, N 2.14, N 2.20, N 2.26, Al 2.59, Al 3.06", "cell's_moment_μB": 1.0, "guest's_Hirshfeld_moment_μB": 0.73, "highest_filled_level": {"over_the_film's_valence_edge_eV": 0.87, "share_on_the_guest": 0.56}, "lowest_empty_level": {"over_the_film's_valence_edge_eV": 2.37, "share_on_the_guest": 0.34}, "film's_strain_energy_eV": 7.94, "atoms_within_3.6_Å_of_the_guest_xyz": "N 0.13 0.38 -1.83; N -2.09 -0.26 0.42; N 1.36 1.33 1.11; N -0.05 -1.71 1.47; Al 2.20 -0.27 1.35; Al -1.67 -1.02 2.11; Al -0.37 2.24 -1.94; Al 2.89 -0.30 -0.97; Al -0.38 -3.15 0.29; Al 1.88 2.56 -0.22; Al -2.83 -1.34 -0.90; Al -2.89 1.11 1.39; N 0.19 3.35 -0.57; Al 0.26 -0.66 -3.42; N -1.80 -2.89 -1.01"}, "highest_top": {"distance_from_the_lowest_site_Å": 2.8, "film's_bonds_changed_since_then": {"broken": {"Al–N": 5}, "made": {"Al–N": 4}}, "neighbours_Å": "N 2.10, N 2.24, N 2.32, Al 2.36, N 2.40, Al 2.48, Al 2.49, N 2.57, N 2.71", "guest's_Bader_charge_e": 1.07, "cell's_moment_μB": 1.0, "guest's_Hirshfeld_moment_μB": 0.64, "highest_filled_level": {"over_the_film's_valence_edge_eV": 1.01, "share_on_the_guest": 0.55}, "film's_strain_energy_eV": 3.79, "atoms_within_3.6_Å_of_the_guest_xyz": "N -2.02 0.52 -0.16; N 1.71 1.21 0.79; N -0.58 -1.79 1.36; Al 2.18 0.29 -0.86; N 0.00 1.39 -1.96; Al -1.78 -0.30 1.71; Al 0.35 -2.43 -0.43; N -0.81 -1.70 -1.75; N 2.04 -1.57 -0.83; Al -1.42 2.15 -0.98; N -0.67 0.92 2.67; Al -2.50 -0.85 -1.44; Al 1.34 1.01 2.65; Al 0.95 3.13 0.44; Al 0.90 -2.10 2.63; N -0.84 3.47 0.13"}, "hops": [{"top_eV": 1.49, "neighbours_at_the_top_Å": "N 1.85, N 2.07, N 2.39, N 2.45, Al 2.67, Al 2.75, Al 3.22", "next_site_eV": 0.69, "neighbours_there_Å": "N 1.83, N 2.08, N 2.39, N 2.41, Al 2.59, Al 2.73, Al 3.27", "guest_moves_Å": 1.1, "film's_largest_move_Å": 1.3}, {"top_eV": 2.75, "top_is": "a site with next to no barrier beside it", "neighbours_at_the_top_Å": "N 1.85, N 2.29, N 2.30, Al 2.60, N 2.63", "next_site_eV": 1.54, "neighbours_there_Å": "N 1.95, N 2.17, N 2.18, N 2.48, Al 2.59, N 2.76", "guest_moves_Å": 2.2, "film's_largest_move_Å": 1.8, "lesser_sites_passed": 2}, {"top_eV": 3.48, "neighbours_at_the_top_Å": "N 2.10, N 2.24, N 2.32, Al 2.36, N 2.40, Al 2.48, Al 2.49, N 2.57, N 2.71", "next_site_eV": 1.94, "neighbours_there_Å": "N 1.88, N 2.09, N 2.32, N 2.49, Al 2.50, Al 2.54, N 2.68", "guest_moves_Å": 1.4, "film's_largest_move_Å": 2.7, "lesser_sites_passed": 4}, {"top_eV": 3.37, "neighbours_at_the_top_Å": "N 1.89, N 2.07, N 2.50, Al 2.62, N 2.83", "next_site_eV": 1.82, "neighbours_there_Å": "N 2.02, N 2.05, N 2.09, N 2.50, Al 2.68, N 2.81", "guest_moves_Å": 2.1, "film's_largest_move_Å": 1.3, "lesser_sites_passed": 1}, {"top_eV": 3.27, "neighbours_at_the_top_Å": "N 2.08, N 2.29, N 2.35, N 2.40, N 2.45, N 2.51, Al 2.54, Al 2.60", "next_site_eV": 1.1, "neighbours_there_Å": "N 1.82, N 2.16, N 2.17, N 2.31, Al 2.53, Al 2.65", "guest_moves_Å": 3.9, "film's_largest_move_Å": 1.9, "lesser_sites_passed": 1}, {"top_eV": 2.73, "neighbours_at_the_top_Å": "N 2.04, N 2.12, N 2.37, Al 2.41, N 2.51, N 2.59", "next_site_eV": 1.95, "neighbours_there_Å": "N 2.04, N 2.08, N 2.16, N 2.31, Al 2.51, Al 2.53", "guest_moves_Å": 1.7, "film's_largest_move_Å": 1.7, "lesser_sites_passed": 1}], "film's_bonds_changed_at_the_end": {"broken": {"Al–N": 5}, "made": {"Al–N": 6}}, "lasting_change_in_the_film_eV": -0.43}}, "cell 2": {"search": "7 paths that a learned potential proposed, 290 pulls and 15 bands met 147 sites and 39 converged saddles, in 11,551 force calls, of which the last 4,843 gained little or nothing.", "barrier_eV": {"r²SCAN": 3.93, "r²SCAN+rVV10": 3.95, "PBEsol": 3.78, "HSE06": 4.01, "DD-PBE0": 4.01}, "r²SCAN": {"lowest_site": {"film's_bonds_changed": {"broken": {"Al–N": 7}, "made": {"Al–N": 6}}, "neighbours_Å": "N 1.86, N 2.09, N 2.18, N 2.58, Al 2.96", "guest's_Bader_charge_e": 1.48, "cell's_moment_μB": 1.0, "guest's_Hirshfeld_moment_μB": 0.65, "highest_filled_level": {"over_the_film's_valence_edge_eV": 0.97, "share_on_the_guest": 0.52}, "lowest_empty_level": {"over_the_film's_valence_edge_eV": 2.03, "share_on_the_guest": 0.5}, "film's_strain_energy_eV": 6.95, "atoms_within_3.6_Å_of_the_guest_xyz": "N 1.04 -1.43 0.56; N 0.20 0.39 -2.04; N 1.34 1.53 0.77; N -1.73 1.88 -0.32; Al -0.46 2.16 -1.64; Al 1.20 0.72 2.57; Al -2.54 -1.29 0.81; Al 0.34 -2.18 2.11; Al 1.49 -2.58 -0.75; Al 1.93 -0.19 -2.64; Al -2.82 1.37 1.24; Al 0.63 3.27 0.64; Al 2.92 1.74 -0.34; N 0.16 -0.78 3.41; Al -1.01 -0.38 -3.37; Al -3.13 1.00 -1.36"}, "highest_top": {"distance_from_the_lowest_site_Å": 7.5, "film's_bonds_changed_since_then": {"broken": {"Al–N": 10}, "made": {"Al–N": 8}}, "neighbours_Å": "N 1.88, N 2.12, Al 2.47, Al 2.56, N 2.63, N 2.66, Al 2.67, N 2.69", "guest's_Bader_charge_e": 0.87, "cell's_moment_μB": 1.0, "guest's_Hirshfeld_moment_μB": 0.62, "highest_filled_level": {"over_the_film's_valence_edge_eV": 0.18, "share_on_the_guest": 0.52}, "film's_strain_energy_eV": 7.0, "atoms_within_3.6_Å_of_the_guest_xyz": "N 1.19 1.40 0.41; N -1.95 -0.28 -0.79; Al -0.65 2.08 1.15; Al 1.39 -0.87 -1.96; N -1.91 0.70 1.66; N 0.53 0.65 -2.52; Al 2.07 -1.55 0.69; N 0.04 -2.12 -1.66; Al -1.67 -2.09 -0.63; Al -1.48 0.25 -2.51; Al -1.50 -0.95 2.55; N -1.56 -2.44 1.25; N 0.20 -0.47 3.23; Al 2.89 1.02 1.32; Al -3.31 0.45 0.32; N 2.95 -1.25 -1.03; N -1.34 3.15 -0.20; Al 2.24 2.64 -0.74"}, "hops": [{"top_eV": 2.64, "neighbours_at_the_top_Å": "N 1.94, N 2.31, N 2.33, Al 2.58, Al 2.60, N 2.71, N 2.72, N 2.88", "next_site_eV": 1.95, "neighbours_there_Å": "N 2.10, N 2.16, N 2.20, N 2.30, Al 2.56, N 2.62, N 2.62", "guest_moves_Å": 2.1, "film's_largest_move_Å": 2.0, "lesser_sites_passed": 1}, {"top_eV": 2.65, "neighbours_at_the_top_Å": "N 2.20, N 2.23, N 2.24, N 2.28, N 2.29, Al 2.47, N 2.47, Al 2.57, Al 2.58", "next_site_eV": 1.51, "neighbours_there_Å": "N 2.05, N 2.06, N 2.15, N 2.36, Al 2.45, N 2.60", "guest_moves_Å": 0.3, "film's_largest_move_Å": 1.6}, {"top_eV": 3.84, "neighbours_at_the_top_Å": "N 1.93, N 2.25, N 2.36, N 2.44, Al 2.54, Al 2.60", "next_site_eV": 0.5, "neighbours_there_Å": "N 1.96, N 2.00, N 2.24, Al 2.50, N 2.64", "guest_moves_Å": 4.5, "film's_largest_move_Å": 1.3, "lesser_sites_passed": 5}, {"top_eV": 3.93, "neighbours_at_the_top_Å": "N 1.88, N 2.12, Al 2.47, Al 2.56, N 2.63, N 2.66, Al 2.67, N 2.69", "next_site_eV": 2.99, "neighbours_there_Å": "N 1.94, N 2.12, N 2.19, N 2.33, Al 2.75, N 2.89", "guest_moves_Å": 2.7, "film's_largest_move_Å": 1.6, "lesser_sites_passed": 1}, {"top_eV": 3.74, "neighbours_at_the_top_Å": "N 1.94, N 2.00, N 2.41, N 2.69, Al 2.70, Al 2.74", "next_site_eV": 1.65, "neighbours_there_Å": "N 2.03, N 2.05, N 2.17, Al 2.69, Al 2.76", "guest_moves_Å": 1.6, "film's_largest_move_Å": 1.4}, {"top_eV": 2.52, "top_is": "the highest point of a pull or a band, as no saddle converged", "neighbours_at_the_top_Å": "N 1.92, N 2.18, N 2.37, Al 2.60, N 2.67, Al 2.71", "next_site_eV": 1.27, "neighbours_there_Å": "N 1.81, N 2.10, N 2.20, N 2.46, Al 3.06", "guest_moves_Å": 2.3, "film's_largest_move_Å": 1.8}], "film's_bonds_changed_at_the_end": {"broken": {"Al–N": 4}, "made": {"Al–N": 3}}, "lasting_change_in_the_film_eV": -0.12}}, "cell 3": {"search": "9 paths that a learned potential proposed, 346 pulls and 21 bands met 161 sites and 59 converged saddles, in 14,055 force calls, of which the last 5,077 gained little or nothing.", "barrier_eV": {"r²SCAN": 3.42, "r²SCAN+rVV10": 3.37, "PBEsol": 3.15, "HSE06": 3.41, "DD-PBE0": 3.4}, "r²SCAN": {"lowest_site": {"film's_bonds_changed": {"broken": {"Al–N": 4}, "made": {"Al–N": 3}}, "neighbours_Å": "N 1.88, N 2.17, N 2.28, N 2.45, Al 2.63", "guest's_Bader_charge_e": 1.11, "cell's_moment_μB": 1.0, "guest's_Hirshfeld_moment_μB": 0.64, "highest_filled_level": {"over_the_film's_valence_edge_eV": 0.87, "share_on_the_guest": 0.53}, "film's_strain_energy_eV": 5.81, "atoms_within_3.6_Å_of_the_guest_xyz": "N 0.68 -0.20 -1.74; N 0.61 -1.60 1.33; N 0.32 2.01 1.03; N -2.22 0.82 0.63; Al -1.70 -2.00 -0.11; Al -1.15 1.45 2.24; Al 2.45 -1.16 1.35; Al 2.33 1.71 1.01; Al 0.38 1.22 -2.84; Al 1.90 -1.59 -1.92; Al 0.09 3.36 -0.28; Al -0.39 -1.64 2.93; N 3.06 -1.40 -0.41; Al 0.65 -3.32 0.41; N -0.28 2.76 -2.02; N -1.64 -0.16 3.13; Al -3.46 0.58 -0.75"}, "highest_top": {"distance_from_the_lowest_site_Å": 7.2, "film's_bonds_changed_since_then": {"broken": {"Al–N": 6}, "made": {"Al–N": 6}}, "neighbours_Å": "N 1.97, N 2.03, N 2.35, N 2.47, Al 2.61, N 2.79", "guest's_Bader_charge_e": 1.22, "cell's_moment_μB": 3.0, "guest's_Hirshfeld_moment_μB": 1.78, "highest_filled_level": {"over_the_film's_valence_edge_eV": 1.4, "share_on_the_guest": 0.52}, "film's_strain_energy_eV": 4.96, "atoms_within_3.6_Å_of_the_guest_xyz": "N -1.84 0.40 -0.58; N 1.17 -0.98 -1.34; N -0.04 2.14 0.98; N 1.70 -0.75 1.62; Al 0.93 0.98 2.23; Al 2.56 -0.65 -0.09; Al -1.95 1.72 0.68; Al -2.41 -0.99 0.71; N -1.08 -2.38 0.96; Al 1.28 2.49 -0.46; Al 1.27 0.37 -2.63; N 2.71 1.20 -0.31; Al 0.74 -2.30 2.03; N 0.72 2.20 -2.24; Al 0.76 -2.55 -2.21; N -2.87 0.39 1.91; Al -1.25 -3.15 -0.74"}, "hops": [{"top_eV": 2.94, "neighbours_at_the_top_Å": "N 1.99, N 2.15, N 2.17, N 2.40, Al 2.43, N 2.45, Al 2.57, N 2.68", "next_site_eV": 2.17, "neighbours_there_Å": "N 1.93, N 2.03, N 2.17, N 2.19, Al 2.51", "guest_moves_Å": 2.9, "film's_largest_move_Å": 2.6, "lesser_sites_passed": 6}, {"top_eV": 2.78, "neighbours_at_the_top_Å": "N 2.03, N 2.06, N 2.19, N 2.74, N 2.79, Al 2.99", "next_site_eV": 2.06, "neighbours_there_Å": "N 2.02, N 2.08, N 2.36, Al 2.58, N 2.64, N 2.65, N 2.84, Al 2.87", "guest_moves_Å": 1.6, "film's_largest_move_Å": 0.8, "lesser_sites_passed": 1}, {"top_eV": 3.28, "neighbours_at_the_top_Å": "N 2.16, N 2.22, N 2.29, Al 2.30, N 2.34, Al 2.36, N 2.39, Al 2.65, N 2.65, Al 2.69", "next_site_eV": 0.98, "neighbours_there_Å": "N 2.08, N 2.10, N 2.28, N 2.35, Al 2.42, Al 2.43, N 2.49, Al 2.68", "guest_moves_Å": 1.6, "film's_largest_move_Å": 2.1, "lesser_sites_passed": 2}, {"top_eV": 3.42, "neighbours_at_the_top_Å": "N 1.97, N 2.03, N 2.35, N 2.47, Al 2.61, N 2.79", "next_site_eV": 0.06, "neighbours_there_Å": "N 1.98, N 2.00, N 2.34, Al 2.62, N 2.79, Al 2.94, Al 3.35", "guest_moves_Å": 4.8, "film's_largest_move_Å": 1.5, "lesser_sites_passed": 6}, {"top_eV": 2.47, "neighbours_at_the_top_Å": "N 1.87, N 2.04, N 2.19, Al 2.58, Al 3.11", "next_site_eV": 1.32, "neighbours_there_Å": "N 1.84, N 2.20, N 2.21, N 2.36, Al 2.66", "guest_moves_Å": 2.4, "film's_largest_move_Å": 2.3, "lesser_sites_passed": 1}, {"top_eV": 3.14, "neighbours_at_the_top_Å": "N 1.89, N 2.11, N 2.24, Al 2.50, N 2.85, Al 3.29", "next_site_eV": 2.19, "neighbours_there_Å": "N 2.26, N 2.26, N 2.26, N 2.29, N 2.32, N 2.41, Al 2.51, Al 2.58, Al 2.61, Al 2.61, Al 2.65", "guest_moves_Å": 2.1, "film's_largest_move_Å": 2.1, "lesser_sites_passed": 3}], "film's_bonds_changed_at_the_end": {"broken": {"Al–N": 4}, "made": {"Al–N": 6}}, "lasting_change_in_the_film_eV": -1.86}}}, "doubts": ["Some of these results are doubtful; see the notes after them."], "notes_on_the_results": {"doubts": ["At the highest top in cell 3, in PBEsol, much of the spin lies in the film, away from the guest.", "At the highest top in cell 3, the state in r²SCAN, r²SCAN+rVV10, PBEsol, HSE06 and DD-PBE0 has a moment of about 3 μB, but the structure was found with 1."]}, "run_times": ["further relaxations at one charge, in r²SCAN at the searches' cutoff, in our DFT code, 3 runs (109 atoms): 111 to 132 s each on one H100.", "a stretch of the search for hops, in r²SCAN at the searches' cutoff, in our DFT code, 6 runs (109 atoms): 642 to 1,764 s each on one H100.", "searches for saddles and their ends with a learned potential, and not DFT, 6 runs (109 atoms): 401 to 598 s each on one shared H100.", "saddles from proposed paths, in r²SCAN at the searches' cutoff, in our DFT code, 3 runs (109 atoms): 170 to 435 s each on one H100.", "single points in r²SCAN, with the search for lower states, in our DFT code, 12 runs (108 to 109 atoms): 88 to 774 s each on 8 vCPUs (AMD EPYC 9755).", "single points in r²SCAN, then r²SCAN+rVV10, then PBEsol, with the search for lower states, in our DFT code, 9 runs (109 atoms): 149 to 445 s each on 8 vCPUs (AMD EPYC 9755).", "single points in HSE06, then DD-PBE0, with the search for lower states, in our DFT code, 9 runs (109 atoms): 21 to 45 s each on one H100.", "relaxations of the film with the guest taken out, in r²SCAN at the searches' cutoff, in our DFT code, 3 runs (108 atoms): 217 to 398 s each on 4 vCPUs (AMD EPYC 9755).", "bands that could complete a lower chain, in r²SCAN at the searches' cutoff, in our DFT code, 2 runs (109 atoms): 69 to 102 s each on one H100."]}